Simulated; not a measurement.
{"material": "amorphous SiO₂/largely crystalline HfO₂ with an oxide layer of Ra, at 3.6×10¹⁴ cations/cm²", "family": "thinner and thicker dipole layers between amorphous silica and largely crystalline hafnia", "design": {"dopant": "Ra", "codopant": null, "share": 50, "cations": 4}, "added_cations_1e14_per_cm2": {"Ra": 3.63}, "method": "Learned potentials made this structure. NEP89 quenched the two films, and PET-MAD relaxed them, and then, with every mass set to 25 u, melted the middle of the stack at 5000 K, held it at 3200 K for 4.5 ps, cooled it to 1400 K in 9 ps and then to 100 K, and relaxed it. r²SCAN at 500 eV (PAW, Γ point, dipole correction) then relaxed it for up to 12 steps, towards 0.12 eV/Å. Atoms tagged 0 stayed where the potentials put them, and those tagged 2 moved as one body. The undoped stacks' and crystalline oxides' values were calculated beforehand in the DFT code, with the same PAW files. A threshold shift is the vacuum step of a blank, which is the same stack with a layer of HfO₂, less this stack's. The blank's layer has as many cations as this one. What HSE06 adds to the blank is taken from a blank with eight. No cell was tested for whether bonds still join the silica to the hafnia.", "check_against_measurements": "At this dose the method failed its check. With La, Al and Y, mean shifts from the blank were 0.165 V off, where predicting no shift gives 0.166, though the three came out in the measured order. From the stack with no layer, which wasn't the check's zero, they were 0.05 V off. The measured values were interpolated or scaled from other doses, and the other elements and quantities are unchecked at this one. No measured shift was compared for Ra.", "limits": "There is no silicon channel, gate metal or fixed charge, and the layer was put at the interface by hand. The potentials have no explicit long-range electrostatics. PET-MAD's energies favour large dipoles more than r²SCAN's do, so it probably exaggerates differences between layers. The slab's free faces can set its gap. The melt's height is fixed by an assumed volume for each oxide, which the added thickness mostly repeats.", "note": "This is one small glass. Its step scatters from glass to glass by 0.6 to 1.2 V, depending on the layer, so only the mean of many is a prediction. A state's shares are as the DFT code divides it among the atoms, and another division would give other shares.", "zero_of_the_shifts": "The blank only adds HfO₂ to HfO₂, which should shift nothing, yet its vacuum step lies 0.21 ± 0.05 V from that of the stack with no layer, for an unknown cause. So the zero of these shifts is unsure by about that much, and those from the blank were mostly more negative than the measured ones.", "threshold_shift_of_all_cells_V": {"mean": -0.875, "standard_error": 0.082, "cells": 128, "mean_from_the_stack_with_no_layer": -0.662}, "r2SCAN": {"vacuum_step_hafnia_less_silica_eV": -0.302, "slab_gap_eV": 3.736, "highest_filled_state_shares": {"O": 0.95, "Si": 0.02, "Hf": 0.0, "Ra": 0.03}, "lowest_empty_state_shares": {"O": 0.64, "Si": 0.11, "Hf": 0.15, "Ra": 0.11}, "threshold_shift_V": -1.089, "largest_force_left_eV_per_angstrom": 0.117, "dopants": {"Ra": {"effective_coordination_number": 5.21, "oxygen_bond_angstrom": 2.788, "share_of_its_oxygens_on_Si": 0.56, "share_of_its_oxygens_on_Hf": 0.67}}, "Si_O_Si_bridges": 44, "oxygens_on_one_Si": 8, "O_O_bonds": 0}, "structure_from_the_learned_potentials": {"cell_angstrom": [10.5, 10.5, 29.0], "elements": "O O O O O O O O O O Si O O Si O Si O Si Si Si O O Si O Si Si O O O O O O O O O Si Si Si Si O O O O Si Si Si Si O O O O O O Si O Si Si Si O Si Si O O O Si O O O O O O O O O Hf O O Hf O O O O Hf Hf O Hf Hf O O O O O O O Hf Hf Hf O O O Hf O O O O Hf O O O O O Hf Hf O O O O Hf O O O Hf Hf O O Hf Hf O O O Hf O Hf O O Hf Hf O Hf O Hf O O O O Ra Ra O Ra O Ra O", "tags": "11111101011001100110110011000111111010000000110010101101010001010100000021221212222211112112111112211221111222121222221121212211222221111121221111111111", "positions_angstrom": [[1.779, 6.648, 11.933], [3.991, 6.888, 13.4], [9.433, 9.889, 10.982], [1.368, 0.407, 10.135], [9.925, 5.455, 11.475], [9.586, 2.565, 13.905], [4.453, 9.65, 7.032], [0.387, 0.324, 13.518], [8.537, 1.467, 6.584], [8.427, 7.326, 10.568], [3.256, 6.03, 12.212], [7.376, 3.233, 5.271], [0.946, 4.693, 7.272], [3.212, 2.86, 12.695], [5.915, 0.12, 10.886], [6.876, 3.673, 9.194], [5.668, 2.308, 6.796], [6.007, 9.207, 11.672], [1.53, 1.996, 10.498], [7.638, 4.477, 6.312], [7.609, 4.688, 10.268], [6.95, 2.135, 9.753], [7.037, 1.801, 6.056], [3.736, 7.984, 9.091], [0.36, 1.88, 13.19], [10.421, 10.278, 9.765], [4.227, 7.091, 6.685], [0.634, 2.072, 6.864], [2.06, 8.692, 7.166], [0.065, 7.241, 16.373], [3.158, 4.51, 12.701], [4.108, 6.039, 10.831], [7.496, 9.063, 12.325], [0.34, 2.293, 11.561], [9.965, 7.836, 12.602], [10.15, 5.696, 7.296], [8.864, 8.504, 11.606], [1.544, 3.213, 7.602], [5.978, 0.838, 9.443], [6.539, 0.26, 5.679], [0.088, 8.867, 8.998], [5.784, 6.479, 8.661], [7.687, 3.846, 7.81], [4.573, 2.698, 7.922], [4.716, 8.204, 14.036], [4.832, 7.063, 9.823], [0.469, 8.68, 7.416], [9.09, 5.178, 6.171], [5.794, 7.973, 10.717], [5.279, 3.87, 8.836], [4.875, 9.288, 12.806], [10.352, 9.984, 6.64], [2.964, 2.257, 11.214], [0.61, 5.87, 15.644], [9.738, 0.863, 8.771], [0.272, 6.404, 12.507], [5.798, 6.813, 7.054], [8.862, 5.777, 10.262], [4.536, 1.378, 8.877], [9.944, 0.983, 7.17], [3.575, 8.362, 7.502], [0.489, 5.879, 14.012], [6.461, 5.6, 6.225], [1.897, 2.498, 13.631], [6.073, 9.755, 6.895], [4.6, 2.452, 13.367], [9.519, 5.755, 8.789], [6.605, 8.215, 6.743], [3.15, 3.108, 7.261], [6.627, 10.364, 8.311], [1.504, 2.949, 9.189], [10.481, 7.232, 6.899], [4.565, 1.294, 21.912], [7.586, 2.975, 17.675], [1.063, 8.015, 23.302], [1.06, 9.269, 21.718], [9.534, 8.05, 18.997], [6.312, 5.43, 22.201], [3.929, 8.944, 15.256], [1.065, 6.544, 21.914], [6.311, 4.056, 23.672], [8.059, 9.271, 21.719], [9.812, 5.432, 22.201], [4.564, 2.763, 23.303], [2.191, 1.865, 16.634], [8.044, 3.9, 19.486], [2.916, 1.034, 18.215], [2.97, 5.144, 20.028], [8.062, 6.546, 21.911], [6.843, 8.248, 17.538], [2.639, 2.514, 19.602], [1.066, 4.018, 21.722], [6.395, 7.9, 19.991], [6.23, 10.5, 19.975], [2.801, 6.114, 18.19], [0.834, 9.21, 19.534], [4.606, 3.723, 19.601], [2.814, 1.616, 23.729], [2.812, 4.057, 23.68], [9.781, 2.76, 19.31], [6.192, 6.548, 18.526], [9.808, 1.617, 23.729], [2.814, 6.867, 23.729], [6.229, 5.156, 20.06], [4.597, 2.349, 18.007], [5.763, 9.361, 16.312], [8.035, 5.636, 18.23], [6.312, 9.307, 23.677], [8.063, 1.299, 21.903], [4.563, 6.546, 21.91], [2.853, 10.108, 19.988], [9.81, 0.181, 22.202], [0.954, 3.67, 19.752], [6.311, 6.865, 23.728], [9.812, 6.867, 23.727], [4.569, 9.27, 21.716], [4.56, 4.019, 21.72], [2.812, 0.181, 22.201], [4.269, 7.562, 18.444], [1.455, 7.405, 18.842], [1.062, 1.294, 21.918], [4.721, 9.135, 19.656], [4.564, 8.015, 23.301], [8.024, 0.167, 18.073], [2.813, 9.308, 23.67], [8.062, 2.765, 23.298], [6.481, 1.417, 18.171], [6.379, 0.684, 15.958], [8.063, 4.023, 21.716], [6.317, 1.614, 23.726], [8.062, 8.016, 23.303], [9.811, 4.059, 23.673], [6.315, 0.178, 22.201], [9.85, 5.225, 20.06], [4.681, 5.072, 17.968], [9.996, 6.251, 18.168], [8.035, 9.308, 19.489], [10.092, 4.83, 16.318], [1.062, 2.767, 23.306], [1.254, 10.278, 17.937], [2.813, 5.429, 22.206], [9.808, 9.308, 23.674], [1.148, 4.862, 18.219], [4.606, 10.237, 17.87], [6.38, 2.658, 19.857], [3.803, 3.576, 15.712], [9.91, 2.217, 16.573], [9.765, 10.337, 20.134], [7.148, 1.582, 13.436], [6.154, 8.07, 14.741], [1.34, 9.346, 15.315], [2.226, 5.834, 16.105]]}, "structure_after_r2SCAN": {"cell_angstrom": [10.5, 10.5, 29.0], "elements": "O O O O O O O O O O Si O O Si O Si O Si Si Si O O Si O Si Si O O O O O O O O O Si Si Si Si O O O O Si Si Si Si O O O O O O Si O Si Si Si O Si Si O O O Si O O O O O O O O O Hf O O Hf O O O O Hf Hf O Hf Hf O O O O O O O Hf Hf Hf O O O Hf O O O O Hf O O O O O Hf Hf O O O O Hf O O O Hf Hf O O Hf Hf O O O Hf O Hf O O Hf Hf O Hf O Hf O O O O Ra Ra O Ra O Ra O", "tags": "11111101011001100110110011000111111010000000110010101101010001010100000021221212222211112112111112211221111222121222221121212211222221111121221111111111", "positions_angstrom": [[1.69, 6.594, 11.915], [3.92, 6.926, 13.293], [9.404, 9.883, 10.965], [1.346, 0.411, 10.149], [9.848, 5.457, 11.491], [9.393, 2.818, 13.806], [4.453, 9.65, 7.032], [0.009, 0.507, 13.66], [8.537, 1.467, 6.584], [8.398, 7.349, 10.54], [3.184, 6.006, 12.175], [7.376, 3.233, 5.271], [0.946, 4.693, 7.272], [3.088, 2.859, 12.74], [5.897, 0.096, 10.866], [6.876, 3.673, 9.194], [5.668, 2.308, 6.796], [5.973, 9.2, 11.689], [1.47, 2.008, 10.518], [7.638, 4.477, 6.312], [7.575, 4.724, 10.239], [6.954, 2.132, 9.73], [7.037, 1.801, 6.056], [3.736, 7.984, 9.091], [0.145, 2.031, 13.187], [10.407, 10.275, 9.774], [4.227, 7.091, 6.685], [0.634, 2.072, 6.864], [2.06, 8.692, 7.166], [-0.113, 7.224, 16.446], [3.128, 4.508, 12.706], [4.026, 6.001, 10.774], [7.466, 9.068, 12.334], [0.234, 2.296, 11.519], [9.923, 7.847, 12.597], [10.15, 5.696, 7.296], [8.826, 8.513, 11.605], [1.544, 3.213, 7.602], [5.978, 0.838, 9.443], [6.539, 0.26, 5.679], [0.088, 8.867, 8.998], [5.784, 6.479, 8.661], [7.687, 3.846, 7.81], [4.573, 2.698, 7.922], [4.598, 8.205, 14.022], [4.808, 7.04, 9.832], [0.469, 8.68, 7.416], [9.09, 5.178, 6.171], [5.742, 7.935, 10.769], [5.279, 3.87, 8.836], [4.873, 9.335, 12.842], [10.352, 9.984, 6.64], [2.887, 2.266, 11.246], [0.402, 5.866, 15.693], [9.738, 0.863, 8.771], [0.197, 6.393, 12.534], [5.798, 6.813, 7.054], [8.834, 5.798, 10.258], [4.536, 1.378, 8.877], [9.944, 0.983, 7.17], [3.575, 8.362, 7.502], [0.363, 5.899, 14.047], [6.461, 5.6, 6.225], [1.711, 2.568, 13.608], [6.073, 9.755, 6.895], [4.437, 2.394, 13.441], [9.519, 5.755, 8.789], [6.605, 8.215, 6.743], [3.15, 3.108, 7.261], [6.627, 10.364, 8.311], [1.504, 2.949, 9.189], [10.481, 7.232, 6.899], [4.257, 1.077, 21.979], [7.327, 2.831, 17.731], [0.755, 7.798, 23.368], [0.752, 9.052, 21.785], [9.225, 7.894, 19.001], [6.004, 5.213, 22.268], [3.733, 8.902, 15.205], [0.757, 6.326, 21.98], [6.003, 3.838, 23.738], [7.751, 9.054, 21.785], [9.505, 5.215, 22.268], [4.257, 2.546, 23.37], [1.943, 1.574, 16.629], [7.768, 3.734, 19.532], [2.615, 0.828, 18.261], [2.647, 4.926, 20.1], [7.754, 6.329, 21.978], [6.508, 8.094, 17.648], [2.304, 2.32, 19.625], [0.758, 3.8, 21.788], [6.088, 7.711, 20.085], [5.928, 10.319, 20.03], [2.489, 5.931, 18.264], [0.522, 9.004, 19.594], [4.307, 3.521, 19.66], [2.507, 1.399, 23.796], [2.504, 3.84, 23.746], [9.487, 2.593, 19.359], [5.876, 6.367, 18.624], [9.5, 1.4, 23.795], [2.507, 6.65, 23.796], [5.919, 4.972, 20.136], [4.315, 2.136, 18.103], [5.511, 9.245, 16.377], [7.732, 5.488, 18.301], [6.004, 9.09, 23.744], [7.755, 1.082, 21.97], [4.255, 6.328, 21.977], [2.558, 9.916, 20.073], [9.502, -0.036, 22.269], [0.65, 3.505, 19.799], [6.004, 6.647, 23.795], [9.505, 6.65, 23.794], [4.261, 9.053, 21.783], [4.252, 3.801, 21.787], [2.504, -0.036, 22.268], [3.946, 7.363, 18.56], [1.132, 7.169, 18.983], [0.754, 1.076, 21.985], [4.42, 8.958, 19.716], [4.256, 7.798, 23.368], [7.746, -0.012, 18.127], [2.505, 9.091, 23.737], [7.755, 2.548, 23.364], [6.233, 1.27, 18.225], [6.105, 0.575, 16.053], [7.755, 3.806, 21.782], [6.009, 1.397, 23.793], [7.754, 7.798, 23.369], [9.503, 3.841, 23.74], [6.007, -0.039, 22.268], [9.558, 5.055, 20.111], [4.369, 4.878, 18.054], [9.708, 6.095, 18.178], [7.732, 9.123, 19.537], [9.82, 4.846, 16.325], [0.755, 2.55, 23.372], [0.958, 10.074, 18.025], [2.506, 5.212, 22.273], [9.5, 9.091, 23.74], [0.844, 4.652, 18.24], [4.282, 10.023, 17.911], [6.113, 2.495, 19.917], [3.599, 3.399, 15.802], [9.677, 2.14, 16.552], [9.45, 10.122, 20.214], [7.0, 1.528, 13.537], [5.988, 7.989, 14.795], [1.104, 9.414, 15.326], [1.993, 5.716, 16.184]]}, "run_times": ["melt and quench of 2 cells with the learned potential PET-MAD, 64 runs (152 atoms): 1,861 to 4,522 s each on 4 vCPUs (AMD EPYC, Intel Xeon).", "r²SCAN relaxation, 128 runs (152 atoms): 225 to 1,373 s each on 16 vCPUs (AMD EPYC, Intel Xeon).", "HSE06 single point, 4 runs (152 atoms): 377 to 443 s each on 16 vCPUs (AMD EPYC)."]}